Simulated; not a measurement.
{"formula": "NiS2F2", "space_group": "P-1", "property": "magnetic moments under pressure", "method": {"name": "r²SCAN+rVV10, from cells of slightly less and more volume with the shape and atoms relaxed, at 0 K", "program": "dft", "known_error": "In our tests of r²SCAN on three strongly magnetic metals, the net moment's fall with pressure was within 12% of the measured one in two of them, but three times too small in YFe₂, and in 29 crystals whose d ln m/d ln V was 1 or more, another meta-GGA found no magnetic order in half, and typically differed by a factor of two in the rest."}, "notes": ["Its molecules, chains or layers are only weakly bound to one another, so the modulus, and any slope per GPa, is rough.", "The remaining notes are on the crystal's structure and ground state.", "The crystal's structure is within 0.1 Å of space group C2/m.", "Without a U, r²SCAN+rVV10 can turn an insulating oxide or halide with moments into a metal.", "r²SCAN+rVV10 can give a metal moments that are too large, or that the real one lacks, and can choose the wrong order."], "structure": {"cell": {"a": 2.992, "b": 4.761, "c": 5.444, "alpha": 96.33, "beta": 90.07, "gamma": 108.02}, "sites": [["Ni", "1a", 0, 0, 0], ["S", "2i", 0.0874, 0.1768, 0.6139], ["F", "2i", 0.3702, 0.7368, 0.8994]], "relaxed_in": "r²SCAN+rVV10", "starting_structure": "a calculated one from the Alexandria database"}, "values": {"log_moment_slope_with_log_volume": 0.54, "hydrostatic_bulk_modulus_GPa": 36.9}, "ground_state": {"method": "r²SCAN+rVV10", "program": "dft", "energy_above_hull_meV_per_atom": 193, "magnetic_order": "antiferromagnetic"}, "notes_on_the_results": {"notes": ["With 2% less and more volume (steps of 0.02 in ln V), and the shape and atoms relaxed, in the same magnetic order, the pressure changes by +0.80 and −0.68 GPa, which is a bulk modulus of 36.9 GPa. Each 1% of volume changes a by 0.10%, b by 0.70% and c by 0.23%, and the angles too.", "The integral of the spin density's size, which is 0.40 μB per atom, changes by −1.06% when squeezed and by +1.09% when stretched, so d ln m/d ln V is 0.54.", "The remaining notes are on the crystal's structure and ground state.", "The crystal's relaxation began in space group C2/m with 5 atoms in the primitive cell, and didn't keep that symmetry."]}, "run_times": {"this_property": ["r²SCAN+rVV10 relaxation in a fixed cell, 11 runs (10 atoms, 630 k-points, spin-polarised): from 29 s (1 step) to 69 s (4 steps) on 16 vCPUs (AMD EPYC), summing to 7.9 min."]}}